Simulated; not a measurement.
{"formula": "YSc3O6", "space_group": "P2_1/m", "property": "point defect", "of": {"defect": "Cl on O's site", "site": ["O", "2e", 0.1179, 0.25, 0.9559]}, "method": {"name": "r²SCAN supercell at one k-point, searched from several starting structures in PBEsol, relaxed in VASP, given its energies by single points in our DFT code, corrected for its size, and set against HSE06's band edges", "program": "VASP 6.6.1 for the supercells' structures, with our DFT code for their energies, our DFT code for the band edges and the permittivity, and pydefect 0.10.1 for the correction", "known_error": "Twenty donors' levels were 0.15 eV from measured ones on average, but the seven deeper than 0.1 eV were 0.4 off and the worst 1.4; formation energies were 0.5 eV off for Schottky and Frenkel pairs, nearly all in halides, and a like calculation of neutral oxygen vacancies was 0.8 eV off. All those tests but the oxygen vacancies' had VASP's energies for the supercells, and not our DFT code's. The cells weren't relaxed again in our DFT code, which would usually change the energies only slightly."}, "notes": ["Charges from +1 to −1 were calculated, in a supercell of 80 atoms whose images lie 10.2 Å apart. There, at one mean-value k-point, away from Γ, VASP relaxed ten defect structures with PBEsol, and then, with r²SCAN, the best at each charge that the defect held. A relaxation stops, often at its first step in the second functional, once it is predicted to gain under 4 meV more in the first or 8 meV in the second, and that gain is counted. One that runs out of steps may have up to 50 meV left. The size correction (after Kumagai and Oba) uses a static permittivity of 18 to 22 by axis. Of three sites it is on the one that is lowest at a charge of +1, by 0.17 and 0.24 eV in PBEsol. Its other charges were started only there, and on another site its levels may differ. Of the six sites that O has, only three were calculated.", "The remaining notes are on the crystal's structure and ground state.", "The gap in r²SCAN is typically 20 to 30% too narrow, by our tests."], "caution": "Some of these results are doubtful; see the notes after them.", "values": {"host_band_gap_eV": 4.27, "stable_charges": [1, 0], "further_charges_may_be_stable": true, "transition_levels": [{"charges": "+1/0", "above_valence_band_eV": 4.23, "below_conduction_band_eV": 0.04, "kind": "shallow donor"}], "formation_energy_with_fermi_level_at_valence_band_top_eV": {"+1": -1.71, "0": 2.52}, "formation_energy_with_fermi_level_in_mid_gap_eV": 0.42, "growth_for_these_energies": {"favours_the_defect": "most", "chemical_potentials_from_elements_at_0_K_eV": {"Cl": -3.85, "O": -6.43}, "in_equilibrium_with": ["the phases into which the crystal would decompose, in its place", "elemental Sc", "solid Sc₂O₃ from the Materials Project", "solid YOCl from the Materials Project"]}}, "structure": {"cell": {"a": 8.65, "b": 3.183, "c": 8.791, "beta": 108.04}, "sites": [["Y", "2e", 0.0567, 0.25, 0.1948], ["Sc", "2e", 0.1676, 0.25, 0.5907], ["Sc", "2e", 0.4519, 0.25, 0.3308], ["Sc", "2e", 0.677, 0.25, 0.0091], ["O", "2e", 0.1179, 0.25, 0.9559], ["O", "2e", 0.3975, 0.25, 0.5584], ["O", "2e", 0.465, 0.25, 0.102], ["O", "2e", 0.7219, 0.25, 0.7703], ["O", "2e", 0.7949, 0.25, 0.2573], ["O", "2e", 0.9243, 0.25, 0.5924]], "relaxed_in": "r²SCAN", "starting_structure": "a calculated one from the Alexandria database"}, "ground_state": {"method": "r²SCAN", "program": "our DFT code", "energy_above_hull_meV_per_atom": 42, "magnetic_order": "none"}, "notes_on_the_results": {"notes": ["Aligned by the mean electrostatic potential, HSE06's valence-band top lies 0.70 eV below r²SCAN's, and its conduction-band bottom 0.37 eV above r²SCAN's, whose gap is 3.20 eV with the supercell's settings. Unless it is said below, a deep level stays put while those edges move, so its depth changes by that edge's shift.", "The formation energies and levels are from single points in our DFT code with r²SCAN, at the same k-point, on the structures that VASP relaxed: the perfect cell's and the defect's at a charge of +1. The elements' energies are our DFT code's too, as the chemical potentials are. The structures, the spins, the orbitals that decide which states count and the band masses are VASP's. So are r²SCAN's own gap and band edges above.", "The level (+1/0) is shallow: no deeper state of its electron was found by a search that began in PBEsol, and a hydrogen-like model with a calculated band mass of 1 free-electron masses binds it by roughly 0.036 eV.", "At a charge of +1, it has 2 Sc at 2.49 Å, 3 Y at 2.57 Å and 7 O at 2.78 to 2.89 Å, where O had 3 Y at 2.31 Å, 2 Sc at 2.33 Å and 7 O at 2.74 to 2.88 Å.", "These energies put the crystal 42 meV per atom above its competing phases of other formulas, so it is taken as level with them, which narrows the chemical potentials' range or fixes them.", "At a charge of −1 the extra electrons spread widely from each of the search's usual starting structures that settled in PBEsol, whose conduction band lies too low. So four distorted starting structures were relaxed again at a k-point where that band lies 0.21 eV higher. None gave a settled structure with those electrons localised in the gap. A DX centre isn't ruled out.", "Cl₂ and O₂ are taken as no richer than at 1000 K and 1 bar, and all else is at 0 K. With the Fermi level less than 1.71 eV above the valence-band top its energy is below zero, so it would form until it had pushed the Fermi level back.", "Only the nearest neighbours are listed, so longer bonds may be left out. HSE06 often makes so wide a gap too narrow, by a few tenths of an eV or, in the widest, by over 2 eV, so levels may lie further from one edge or both than is given, and one just inside the true gap may be missed. The edges' error also passes into the formation energies of charged states, and of those with a shallow or localised carrier."]}, "run_times": {"this_property": ["Our DFT code, r²SCAN single point, 3 runs: from 11 s (20 atoms, 48 k-points) to 29 s (80 atoms, 1 k-point) on 4 vCPUs (Intel Xeon), summing to 62 s.", "Our DFT code, HSE06 single point (20 atoms, 30 k-points): 38 s on 16 vCPUs (Intel Xeon).", "Our DFT code, r²SCAN single point with band energies (20 atoms, 84 k-points, bands at 4 k-points): 5 s on 16 vCPUs (AMD EPYC).", "Our DFT code, r²SCAN DFPT Γ-point phonons, permittivity and Born charges with their ground state (20 atoms, 48 k-points, further k-points of its own for the field's response): 5 s on one H100 GPU.", "pydefect, finite-size charge corrections, 9 runs: 2 to 4 s each on 4 vCPUs (AMD EPYC), summing to 23 s.", "Its runs, timed or not, include those on the perfect crystal, and any on an element, but not those behind its hull of competing phases."]}}